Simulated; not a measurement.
{"formula": "Cs2NbI2Br4", "space_group": "I4/mmm", "property": "phonon spectrum", "method": {"name": "harmonic phonons by finite displacements in r²SCAN+rVV10", "program": "The DFT code for the forces and phonopy 4.13 for the dynamical matrices, with our own scripts for the force constants, their interpolation and the sums", "known_error": "In our tests of r²SCAN on magnetic insulators, mostly with a U, the highest optical frequency at Γ, without any longitudinal shift, was typically 1% from the measured one and at worst 35% (17 crystals), and the entropy, which lacks the spins' part, up to 22% too low (4). Those tests had phonopy's usual interpolation, and not this one, which hasn't been tested against measurement. It's least sure for the softest sound waves, which it can make too stiff or too soft, and so for the displacements, above all in layers, chains or molecules."}, "notes": ["Its magnetic state has less symmetry than its space group, as has any distortion that comes with it, which can split modes, and where it makes two kinds of one named point, the softer is listed.", "The band gap in r²SCAN+rVV10 is too small for Born charges, so the LO–TO splitting is left out near Γ, and the top of each band of modes may be too low. So may the highest frequency, and any gap between the bands may be too wide or not be real.", "The sums over the modes are given whether or not the crystal survives to each temperature, and leave out anharmonicity, thermal expansion and the spins' part.", "An instability between the calculated wavevectors could be missed, as could a weak one to a uniform strain.", "The Debye temperature is that of a Debye spectrum with the same mean frequency, and can lie far from the usual one, which rests on the sound waves.", "Wavevectors q are in the reciprocal axes of the conventional cell.", "The values leave out spin–orbit coupling.", "The remaining notes are on the crystal's structure and ground state.", "Without a U, the gap in r²SCAN+rVV10 of a compound with moments on an open d shell can be several times too narrow.", "r²SCAN+rVV10 can choose the wrong magnetic order, or give one to a crystal that really has none."], "caution": "Some of these results are doubtful; see the notes after them.", "values": {"has_imaginary_modes": false, "highest_frequency_cm-1": 246, "optical_frequencies_at_gamma_cm-1": [25, 26, 28, 40, 43, 52, 54, 55, 56, 66, 66, 71, 97, 99, 100, 103, 105, 106, 117, 147, 188, 193, 228, 228], "frequencies_at_zone_boundary_cm-1": {"q = (1/2, 0, 1/2)": [22, 22, 25, 36, 37, 41, 48, 49, 50, 52, 56, 61, 64, 66, 77, 93, 93, 96, 99, 104, 107, 122, 145, 184, 187, 218, 246], "q = (0, 0, 1)": [29, 31, 32, 34, 36, 38, 46, 46, 47, 50, 65, 66, 67, 73, 74, 76, 88, 91, 95, 99, 100, 106, 125, 189, 190, 223, 227], "q = (1/2, 1/2, 0)": [30, 34, 35, 36, 37, 44, 46, 52, 54, 54, 56, 59, 63, 65, 74, 88, 97, 97, 102, 102, 103, 118, 159, 186, 186, 229, 231]}, "dispersion_cm-1": {"(ζ, 0, 0)": {"ζ = 0": [0, 0, 0, 25, 26, 28, 40, 43, 52, 54, 55, 56, 66, 66, 71, 97, 99, 100, 103, 105, 106, 117, 147, 188, 193, 228, 228], "ζ = 1/2*": [8, 31, 31, 34, 35, 39, 46, 49, 50, 54, 55, 59, 63, 71, 73, 93, 94, 95, 102, 103, 104, 121, 144, 187, 189, 218, 241], "ζ = 1": [29, 31, 32, 34, 36, 38, 46, 46, 47, 50, 65, 66, 67, 73, 74, 76, 88, 91, 95, 99, 100, 106, 125, 189, 190, 223, 227]}, "(ζ, ζ, 0)": {"ζ = 0": [0, 0, 0, 25, 26, 28, 40, 43, 52, 54, 55, 56, 66, 66, 71, 97, 99, 100, 103, 105, 106, 117, 147, 188, 193, 228, 228], "ζ = 1/4*": [22, 22, 29, 31, 33, 39, 40, 43, 54, 54, 56, 57, 65, 67, 72, 94, 98, 99, 103, 104, 104, 118, 153, 188, 188, 229, 232], "ζ = 1/2": [30, 34, 35, 36, 37, 44, 46, 52, 54, 54, 56, 59, 63, 65, 74, 88, 97, 97, 102, 102, 103, 118, 159, 186, 186, 229, 231]}, "(0, 0, ζ)": {"ζ = 0": [0, 0, 0, 25, 26, 28, 40, 43, 52, 54, 55, 56, 66, 66, 71, 97, 99, 100, 103, 105, 106, 117, 147, 188, 193, 228, 228], "ζ = 1/2*": [22, 22, 28, 30, 30, 32, 39, 48, 50, 51, 59, 60, 69, 71, 72, 94, 96, 99, 101, 102, 105, 117, 123, 179, 200, 227, 228], "ζ = 1": [29, 31, 32, 34, 36, 38, 46, 46, 47, 50, 65, 66, 67, 73, 74, 76, 88, 91, 95, 99, 100, 106, 125, 189, 190, 223, 227]}}, "density_of_states": {"bin_width_cm-1": 20, "percent_of_modes": [2, 18, 22, 13, 12, 11, 3, 3, 0, 7, 0, 7, 1]}, "mean_frequency_cm-1": 89, "mean_frequency_by_element_cm-1": {"Cs": 48, "Nb": 161, "I": 78, "Br": 96}, "debye_temperature_of_the_mean_frequency_K": 170, "widest_gap_cm-1": 20, "branch_groups": [{"branches": 23, "range_cm-1": [0, 159], "kinetic_energy_percent": {"Br": 44, "Cs": 26, "I": 25}}, {"branches": 2, "range_cm-1": [179, 200], "kinetic_energy_percent": {"Br": 50, "Nb": 37, "I": 13}}, {"branches": 2, "range_cm-1": [218, 246], "kinetic_energy_percent": {"Nb": 59, "Br": 40}}], "zero_point_energy_meV_per_atom": 16.5, "vibrational_free_energy_meV_per_atom": {"50 K": 14, "100 K": 3, "200 K": -33, "298 K": -81, "600 K": -272, "1000 K": -586}, "vibrational_entropy_J_per_K_mol_atoms": {"50 K": 13.2, "100 K": 26.2, "200 K": 42.0, "298 K": 51.6, "600 K": 68.8, "1000 K": 81.5}, "isochoric_heat_capacity_J_per_K_mol_atoms": {"50 K": 15.7, "100 K": 21.2, "200 K": 23.8, "298 K": 24.4, "600 K": 24.8, "1000 K": 24.9}, "isochoric_specific_heat_at_298_K_J_per_g_K": 0.236, "mean_on_site_force_constant_N_per_m": {"Cs": 20, "Nb": 173, "I": 58, "Br": 59}, "rms_displacement_along_one_axis_at_298_K_Å": null, "rms_displacement_along_one_axis_at_0_K_Å": null, "rms_displacement_by_axis_at_298_K_Å": null}, "structure": {"cell": {"a": 7.789, "c": 10.99}, "sites": [["Cs", "4d", 0, 0.5, 0.25], ["Nb", "2a", 0, 0, 0], ["I", "4e", 0, 0, 0.2569], ["Br", "8h", 0.2339, 0.2339, 0]], "relaxed_in": "r²SCAN+rVV10", "starting_structure": "a calculated one from the Alexandria database"}, "ground_state": {"method": "r²SCAN+rVV10", "program": "dft", "energy_above_hull_meV_per_atom": 4, "magnetic_order": "ferromagnetic", "kind_of_order_is_decided_in_this_method": false}, "notes_on_the_results": {"notes": ["The force constants are from frozen waves at 5 distinct wavevectors, on a superlattice that is at least 15 Å across. The softest waves were calculated again with more k-points. 3 further waves were calculated apart, and the interpolation doesn't use them.", "For the interpolation, each force constant is shared among its pair's periodic images, with weights that fall as the seventh power of their distance, and the shares are then adjusted to meet Born and Huang's conditions of rotational invariance and zero stress. That leaves the modes at the superlattice's own wavevectors as they were calculated.", "Calculated apart, the lowest mode is 19 cm⁻¹ at q = (2/3, 0, 0), where the interpolation gives 6, and 12 cm⁻¹ at q = (2/5, 0, 0), where the interpolation gives 9, and 15 cm⁻¹ at q = (1/2, 0, 0), where the interpolation gives 7.", "With so small a gap the electrons are smeared by 0.15 eV, as a metal's are, which can put some of them across it.", "No mode is imaginary at the wavevectors that were calculated. Between them the interpolation dips to 4i cm⁻¹ in a few modes, which is probably its own error.", "The zone's boundary is listed only where a wave doubles the cell. The softest mode there has 38% of its kinetic energy on Br, 26% on I, 21% on Cs and 14% on Nb. Nb moves furthest.", "The displacements are unsettled and may be far off, and the sums at 50 to 200 K are less sure than the rest, since they rest on the longest waves, which the interpolation makes too soft.", "The forces are those of its calculated ferromagnetic order at 0 K.", "The dispersion's lines are in the reciprocal axes of the conventional cell, and run from Γ up to the wave that doubles the primitive cell. A point with * is interpolated, which is least sure for the lowest branches, and can make a real mode imaginary, or an imaginary one real. The moments make some equivalent directions unlike. Each line is only one of those, and its indices don't say which. Here the interpolation may well make the lowest modes too soft. Without the LO–TO splitting, its longitudinal modes may be too low at ζ = 0, and any interpolated point is less sure.", "The remaining notes are on the crystal's structure and ground state.", "The magnetic order is undecided, since the lowest states are too close to rank with confidence.", "A distortion to a lower symmetry shifts atoms by up to 0.01 Å, which is averaged out in the structure that is given."]}, "run_times": {"this_property": ["r²SCAN+rVV10 single point, 90 runs (spin-polarised): from 11 s (9 atoms, 192 k-points) to 9.7 min (45 atoms, 40 k-points) on 16 vCPUs, summing to 5.1 h.", "phonopy, phonon spectrum and thermal properties from given force constants (9 atoms): 1 s on 4 vCPUs (Intel Xeon).", "phonopy, phonon spectrum and thermal properties from given force constants (9 atoms): 2 s on 1 vCPU (Intel Xeon).", "phonopy, phonon density of states from given force constants (9 atoms): 1 s on 1 vCPU (Intel Xeon).", "phonopy, phonon dispersion from given force constants (9 atoms): 1 s on 1 vCPU (Intel Xeon).", "Together these used 82 vCPU-hours."]}}